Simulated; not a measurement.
{"formula": "CaCdAsH", "space_group": "R-3m", "property": "orbital make-up of the electronic states", "method": {"name": "r²SCAN, with Löwdin's projections of the states", "program": "our DFT code", "known_error": "In our tests on 61 crystals, our DFT code and VASP agreed within 0.05 eV on a centre and 1 point on a share nine times in ten, but another choice of orbitals often changes a share by 10 to 60% of itself, and typically moves a centre by 0.1 eV, or by 0.3 for an early metal's d and 0.7 for a metal's p."}, "notes": ["Our DFT code projects the states on free atoms' orbitals, made orthogonal by Löwdin's method, and our own script averages over energy, so counts and shares are approximate.", "A shell's centre is the mean energy of the middle 80% of its filled states, over all its element's atoms, and its marks are the means around their 10% and 90% points. Its count includes its share of the bonds, so a formally empty shell has one too.", "In our tests against measurement (in arXiv:1505.05245 and arXiv:2007.11150), r²SCAN put the d states of Zn and Cd 1.6 to 3.2 eV too high.", "Energies are from the valence-band top, and states are counted down to −12 eV, or −17 for Cd 4d, As 4s and As 4p. A shell may have gaps between its marks, so its centre is a mean and needn't be a level. Weight in a distant band can pull a mark far out, and the centre too.", "The shares of the highest filled and the lowest empty state are means over any states that are degenerate with them. Those within 0.3 eV can differ, since a flatter band nearby can outweigh that state.", "The rest of the states lies in shells that aren't named, such as most elements' outer s, or in no orbital, as between the atoms. Most metals' empty p shells aren't projected on, so their neighbours' counts and shares take in part of that weight.", "The empty d shell of Ca is projected on for the shares, and not for the counts.", "The d shell of Ca is wide enough to take in part of the neighbours' states, so its weight in the filled states can be too high.", "The remaining notes are on the crystal's structure and ground state.", "The gap in r²SCAN is typically 20 to 30% too narrow, by our tests."], "structure": {"cell": {"a": 4.363, "c": 29.232}, "sites": [["Ca", "3a", 0, 0, 0], ["Ca", "3b", 0, 0, 0.5], ["Cd", "6c", 0, 0, 0.2446], ["As", "6c", 0, 0, 0.3938], ["H", "6c", 0, 0, 0.1797]], "relaxed_in": "r²SCAN", "starting_structure": "a calculated one from the Alexandria database"}, "values": {"filled_shells": {"Cd 4d": {"electrons_per_atom": 10.0, "centre_eV": -8.87, "lower_mark_eV": -9.2, "upper_mark_eV": -8.4}, "As 4s": {"electrons_per_atom": 1.8, "centre_eV": -10.55, "lower_mark_eV": -11.2, "upper_mark_eV": -6.8}, "As 4p": {"electrons_per_atom": 4.9, "centre_eV": -2.08, "lower_mark_eV": -4.6, "upper_mark_eV": -1.0}, "H 1s": {"electrons_per_atom": 1.6, "centre_eV": -3.92, "lower_mark_eV": -6.8, "upper_mark_eV": -1.4}}, "shares_within_0.3_eV_of_the_valence_band_top_percent": {"As 4p": 80, "H 1s": 7, "Ca 3d": 4, "Cd 4d": 4, "the rest": 4}, "shares_within_0.3_eV_of_the_conduction_band_bottom_percent": {"Ca 3d": 71, "As 4p": 5, "H 1s": 1, "Cd 4d": 1, "the rest": 22}, "shares_of_the_highest_filled_state_percent": {"As 4p": 92, "Cd 4d": 4, "the rest": 4}, "shares_of_the_lowest_empty_state_percent": {"Ca 3d": 79, "As 4p": 4, "Cd 4d": 1, "the rest": 17}}, "ground_state": {"method": "r²SCAN", "program": "our DFT code", "energy_above_hull_meV_per_atom": 8, "magnetic_order": "none"}, "run_times": {"this_property": ["Our DFT code, r²SCAN single point with density of states, 2 runs (8 atoms, 7×7×7 k-mesh, 15×15×15 k-mesh for the density of states): 22 to 26 s each on 16 vCPUs (Intel Xeon).", "Of these, the runs added for the analysis of the shells (methods run: r²SCAN) used 5.9 vCPU-minutes.", "Of these, the runs added for the analysis of the band edges (methods run: r²SCAN) used 6.9 vCPU-minutes.", "A calculation may also rest on runs that weren't added for it."]}}